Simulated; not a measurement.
{"formula": "Ba2In2O5", "space_group": "Pmm2", "property": "Pockels effect", "method": {"name": "r²SCAN perturbation theory for χ⁽²⁾, the Raman tensors, the Born charges and the vibrations at Γ, in a clamped cell at 0 K and at low optical frequency", "program": "The DFT code, with our own scripts for combining those by Veithen, Gonze and Ghosez's formula", "known_error": "In our tests on three crystals whose gaps in r²SCAN are under 1.5 eV, CdSe's r was 0.9 times the measured one, GaAs's 1.4 times, and CuCl's had the wrong sign."}, "notes": ["r is in Voigt's notation, with x, y and z along a, b and c. Symmetry gives the entries that aren't listed, and all change sign in the inverted crystal.", "Each largest value is over all polarisations of the light and directions of the field. The field's sense, which isn't given, is the one that makes r positive, and its parts' signs follow that.", "A field E changes the refractive index n by −n³rE/2.", "The remaining notes are on the crystal's structure and ground state.", "The gap of an oxide of Zn, Cd, In or tetravalent Sn in r²SCAN is often half the real one."], "caution": "The crystal's structure or ground state is in some doubt; see the notes after the results.", "structure": {"cell": {"a": 4.12, "b": 8.627, "c": 4.253}, "sites": [["Ba", "2g", 0, 0.2176, 0], ["In", "1c", 0.5, 0, 0.4905], ["In", "1d", 0.5, 0.5, 0.5727], ["O", "1a", 0, 0, 0.5058], ["O", "1b", 0, 0.5, 0.7631], ["O", "1c", 0.5, 0, 0.9905], ["O", "2h", 0.5, 0.2723, 0.4477]], "relaxed_in": "r²SCAN", "starting_structure": "a calculated one from the Alexandria database"}, "values": {"largest_r_pm_per_V": 3.95, "largest_n3r_pm_per_V": 39.2, "largest_n3r_over_the_permittivity_along_the_field_pm_per_V": 2.25, "of_the_largest_r": {"light_polarised": "along b", "field": "along c", "electrons_part_pm_per_V": 0.57, "ions_part_pm_per_V": 3.38, "clamped_permittivity_along_the_field": 17.5, "vibrations_that_give_most": [{"frequency_cm-1": 190, "part_pm_per_V": 2.07, "kinetic_energy": "79% on O and 17% on In"}, {"frequency_cm-1": 132, "part_pm_per_V": 1.52, "kinetic_energy": "51% on In, 29% on Ba and 20% on O"}, {"frequency_cm-1": 571, "part_pm_per_V": -0.99, "kinetic_energy": "95% on O"}]}, "r_pm_per_V": {"r23": 3.95, "r42": 2.18, "r33": -1.71, "r13": -1.69, "r51": -0.11}, "electrons_parts_pm_per_V": {"r23": 0.57, "r42": 0.64, "r33": -0.02, "r13": 1.01, "r51": 1.11}, "ions_parts_pm_per_V": {"r23": 3.38, "r42": 1.54, "r33": -1.68, "r13": -2.7, "r51": -1.22}, "refractive_indices_for_light_polarised": {"along a": 2.116, "along b": 2.15, "along c": 2.02}}, "ground_state": {"method": "r²SCAN", "program": "dft", "energy_above_hull_meV_per_atom": 60, "magnetic_order": "none"}, "notes_on_the_results": {"notes": ["The electrons' response keeps r²SCAN's own gap, which is about 0.9 eV on its k-mesh, though a mesh can miss the band edges. The cell is clamped, as above its acoustic resonances, so the part that a piezoelectric strain adds is left out.", "The product n³r is largest for about the same light and field as r.", "The ratio of n³r to the clamped permittivity along the field is largest for about the same light and field as r.", "The remaining notes are on the crystal's structure and ground state.", "Another structure of this formula, one from the Materials Project in space group Ima2, lies 59 meV per atom below the crystal."]}, "run_times": {"this_property": ["r²SCAN DFPT Raman tensors and χ⁽²⁾ with their ground state (9 atoms, 108 k-points, 256-point k-mesh for the density and further k-points of its own for the field's response): 2.3 min on 16 vCPUs (Intel Xeon).", "r²SCAN DFPT Γ-point phonons, permittivity and Born charges with their ground state (9 atoms, 100 k-points, further k-points of its own for the field's response): 29 s on 16 vCPUs (AMD EPYC).", "Together these used 45 vCPU-minutes."]}}